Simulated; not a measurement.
{"reaction": "ZrCl(OMe)3 → Zr(OMe)3 + Cl", "what": "Loss of Cl from chlorotrimethoxozirconium as a radical, in the gas", "ligands": {"OMe": "methoxo"}, "about": "Each species is calculated as one uncharged molecule in vacuum, in its lowest form found, whatever its form in a real solid, liquid or vapour. Molecules are chosen to fill series, and some have never been made.", "series": ["Loss of Cl from MCl(OMe)3 as a radical, in the gas", "Loss of X from Zr(OMe)3X as a radical, in the gas", "Loss of Cl from ZrClZ3 as a radical, in the gas", "Loss of Cl from ZrClₙ(OMe)₄₋ₙ as a radical, in the gas"], "method": {"program": "The DFT code, in Gaussian basis sets, with all electrons and scalar relativity (X2C).", "structures": "Shapes, conformers and spins were searched with the learned potential OrbMol-v2. The lowest few of each spin were then relaxed in PBE0-D3(BJ), which also gave the harmonic vibrations. That used x2c-TZVPPall on C and H, and the energies' basis on other atoms.", "energies": "Single points on those structures, each with a search for lower electronic states, in x2c-TZVPPall (quadruple zeta from K on) with added diffuse functions, and with no counterpoise correction. Open shells are unrestricted, and so is a singlet where that lowers it. Each species has the spin that is lowest in ωB97M-V, which is the main method. ωB97M(2) is a double hybrid. Its second-order term can fail badly for a partly filled d shell, above all in the first row.", "CCSD(T)": "On restricted Hartree–Fock orbitals, in x2c-TZVPPall, plus MP2's change on going to x2c-QZVPPall with added diffuse functions. Hf to Hg instead have cc-pwCVTZ-PP and cc-pwCVQZ-PP, with core potentials. The valence is correlated, with any shells just under it, and the rest is frozen. It isn't extrapolated to a complete basis.", "thermal_terms": "An ideal gas at 1 bar, of rigid rotors with PBE0-D3(BJ)'s unscaled harmonic vibrations. The entropy of modes under about 100 cm⁻¹ is damped by Grimme's formula. Only one conformer counts, so entropies and free energies of floppy molecules are rough. All the methods share these terms, and the spin–orbit shift.", "charges_and_bond_orders": "Intrinsic charges and spin populations come from the DFT code's own form of intrinsic atomic orbitals, and bond orders are Wiberg–Mayer indices in similar orbitals.", "spin_orbit_coupling": "Its shift is that of self-consistent two-component PBE0, in a triple-zeta basis with spin–orbit core potentials on heavy atoms. A light degenerate radical has its first-order lowering instead, and a free F, Cl or Br atom has its hydride's shift plus that lowering (an atom's from the DFT code's built-in PBE atom)."}, "check_against_measurements": "This reaction counts as unchecked, as the check had too few cases like it. On 30 measured transition metals' bond enthalpies (nearly all to F, Cl or methyl, and none of them to Zr or Hf), ωB97M-V is off by a mean of 18 kJ/mol (4.8%), and passes the marks that were set beforehand.", "check_of_the_search": "Of 139 random reactions that were searched again, with 2.5 times the effort and other random starts, 0 of 263 species and 2 of 32 saddles came out over 4 kJ/mol lower. The largest fall in a barrier was 41 kJ/mol (13%). The reaction enthalpies moved by a mean of 0.1 kJ/mol (0.04%). That leaves out 1 whose repeat hadn't ended.", "products_less_reactants": {"enthalpy_at_298_K_kJ_per_mol": {"ωB97M-V": 504.9, "PBE0-D3(BJ)": 497.5, "r²SCAN-D4": 501.3, "ωB97M(2)": 500.5, "CCSD(T)": 496.4}, "agreement": "The 5 values agree on its sign. They span 9 kJ/mol, or 2% of ωB97M-V's.", "its_parts_kJ_per_mol": {"ωB97M-V electronic energy": 511.4, "spin–orbit shift": -3.7, "PBE0-D3(BJ) zero-point energy": -4.9, "heating to 298 K": 2.1}, "PBE0-D3(BJ)_entropy_at_298_K_J_per_mol_K": 145, "ωB97M-V_Gibbs_energy_at_1_bar_kJ_per_mol": {"298 K": 462, "500 K": 431, "700 K": 400}, "D3(BJ)_dispersion's_part_of_PBE0's_value_kJ_per_mol": 7.0}, "the_broken_bond_in_PBE0-D3(BJ)": {"ligand": "Cl", "distances_Å": {"Zr–Cl": 2.393}, "bond_order": 0.84, "relaxed_force_constant_N_per_m": 197, "ligand's_intrinsic_charge_e": -0.47, "ligand's_Bader_charge_e": -0.7, "electronic_energy_to_part_the_unrelaxed_fragments_kJ_per_mol": 529, "their_relaxation_afterwards_kJ_per_mol": {"the rest": -26, "the ligand": 0}}, "ceilings_on_the_rate": {"method": "A rough ceiling, as no path was searched: the equilibrium constant, times the rate at which the two products would rejoin if every collision of hard spheres 5 Å across did so, and at most kT/h. A barrier to rejoining, a change of spin or the need to line up makes the real rate lower, perhaps by powers of ten. It's the forward rate alone, in the high-pressure limit, so a small molecule at a reactor's pressure can be far slower, and a surface far faster. The rates aren't checked against measurements, and an error of 10 kJ/mol changes one 8-fold at 300 °C. The methods share their entropies, whose error can be tenfold too, and isn't in the spread.", "200 °C": {"log10_of_the_rate_per_s": {"ωB97M-V": -38.2, "PBE0-D3(BJ)": -37.3, "r²SCAN-D4": -37.8, "ωB97M(2)": -37.7, "CCSD(T)": -37.2}, "spread_across_methods_in_powers_of_ten": 0.9, "in_ωB97M-V": {"set_by": "the products' parting", "ΔH_kJ_per_mol": 505, "log10_of_the_prefactor_of_exp(−ΔH/RT)_per_s": 17.6}}, "300 °C": {"log10_of_the_rate_per_s": {"ωB97M-V": -28.4, "PBE0-D3(BJ)": -27.7, "r²SCAN-D4": -28.1, "ωB97M(2)": -28.0, "CCSD(T)": -27.6}, "spread_across_methods_in_powers_of_ten": 0.8, "in_ωB97M-V": {"set_by": "the products' parting", "ΔH_kJ_per_mol": 505, "log10_of_the_prefactor_of_exp(−ΔH/RT)_per_s": 17.6}}, "400 °C": {"log10_of_the_rate_per_s": {"ωB97M-V": -21.6, "PBE0-D3(BJ)": -21.0, "r²SCAN-D4": -21.3, "ωB97M(2)": -21.2, "CCSD(T)": -20.9}, "spread_across_methods_in_powers_of_ten": 0.7, "in_ωB97M-V": {"set_by": "the products' parting", "ΔH_kJ_per_mol": 505, "log10_of_the_prefactor_of_exp(−ΔH/RT)_per_s": 17.6}}}, "species": [{"species": "ZrCl(OMe)3", "name": "chlorotrimethoxozirconium", "formula": "C3H9ClO3Zr", "spin": "singlet", "starts_relaxed": {"by the learned potential": 32, "by DFT, until clearly higher": 1}, "in_PBE0-D3(BJ)": {"bonds_to_the_centre": [{"ligand": "Cl", "count": 1, "distances_Å": {"Zr–Cl": 2.393}, "bond_order": 0.84, "relaxed_force_constant_N_per_m": 197, "ligand's_intrinsic_charge_e": -0.47}, {"ligand": "OMe", "count": 3, "distances_Å": {"Zr–O": 1.906}, "bond_order": 1.01, "relaxed_force_constant_N_per_m": 403, "ligand's_intrinsic_charge_e": -0.35}], "angles_degrees": {"Cl–Zr–O": [109], "O–Zr–O": [110]}, "centre's_charge_e": {"intrinsic": 1.54, "Bader": 2.58}, "dipole_moment_D": 3.75, "highest_filled_level_eV": -8.05, "orbital_gap_eV": 7.62, "zero_point_energy_kJ_per_mol": 329.5, "entropy_at_298_K_J_per_mol_K": 491, "strongest_harmonic_infrared_bands_[cm⁻¹,km/mol]": [[535, 247], [1208, 1361], [1255, 187], [3015, 308], [3086, 182]], "atoms_Å": "Zr 0.000 0.000 0.000; Cl -1.405 -1.288 1.448; C -0.965 -0.293 -3.135; O -0.599 -0.202 -1.798; H -1.045 0.702 -3.582; H -0.224 -0.868 -3.699; H -1.934 -0.793 -3.229; C 3.132 -0.997 0.198; O 1.797 -0.617 0.151; H 3.760 -0.162 0.523; H 3.475 -1.325 -0.788; H 3.265 -1.823 0.902; C -0.107 3.192 0.803; O -0.092 1.836 0.504; H 0.897 3.539 1.066; H -0.461 3.773 -0.054; H -0.772 3.385 1.649"}}, {"species": "Zr(OMe)3", "name": "trimethoxozirconium", "formula": "C3H9O3Zr", "spin": "doublet", "⟨S²⟩_in_ωB97M-V": 0.751, "starts_relaxed": {"by the learned potential": 32, "by DFT, until clearly higher": 1}, "in_PBE0-D3(BJ)": {"bonds_to_the_centre": [{"ligand": "OMe", "count": 3, "distances_Å": {"Zr–O": 1.922}, "bond_order": 0.99, "relaxed_force_constant_N_per_m": 376, "ligand's_intrinsic_charge_e": -0.39}], "angles_degrees": {"O–Zr–O": [120]}, "centre's_charge_e": {"intrinsic": 1.18, "Bader": 2.04}, "centre's_intrinsic_spin_population": 1.05, "dipole_moment_D": 0.02, "highest_filled_level_eV": -4.37, "orbital_gap_eV": 3.2, "zero_point_energy_kJ_per_mol": 324.6, "entropy_at_298_K_J_per_mol_K": 470, "strongest_harmonic_infrared_bands_[cm⁻¹,km/mol]": [[526, 232], [1181, 38], [1207, 1422], [3007, 354], [3076, 207]], "atoms_Å": "Zr 0.000 0.000 0.000; C -3.122 -0.926 0.592; O -1.811 -0.550 0.332; H -3.511 -0.404 1.472; H -3.182 -2.003 0.779; H -3.768 -0.691 -0.260; C 1.461 -0.836 -2.849; O 0.862 -0.477 -1.650; H 1.580 0.039 -3.496; H 0.855 -1.576 -3.383; H 2.452 -1.267 -2.674; C 1.647 1.797 2.238; O 0.945 1.039 1.312; H 1.871 1.204 3.130; H 1.061 2.669 2.547; H 2.593 2.152 1.817"}}, {"species": "Cl", "name": "chlorine atom", "formula": "Cl", "smiles": "[Cl]", "spin": "doublet", "⟨S²⟩_in_ωB97M-V": 0.752}], "run_times": ["search over shapes, conformers and spins, with the learned potential OrbMol-v2, 2 runs (16 to 17 atoms): 65 to 98 s each on 4 vCPUs (AMD EPYC).", "PBE0-D3(BJ) relaxations and vibrations, in the DFT code, 2 runs (16 to 17 atoms): 286 to 295 s each on 8 vCPUs (AMD EPYC).", "single points in four functionals, with PBE0's charges and bond orders, in the DFT code, 2 runs (16 to 17 atoms): 128 to 196 s each on 8 vCPUs (AMD EPYC).", "PBE0-D3(BJ) relaxations and vibrations, in the DFT code (1 atoms): 5 s on 4 vCPUs (Intel Xeon).", "single points in four functionals, with PBE0's charges and bond orders, in the DFT code (1 atoms): 7 s on 4 vCPUs (Intel Xeon).", "PBE0 single points without and with spin–orbit coupling, in the DFT code (17 atoms): 19 s on 8 vCPUs (AMD EPYC).", "CCSD(T) in a triple-zeta basis, and MP2 in a quadruple-zeta one, in the DFT code (17 atoms): 507 s on 16 vCPUs (AMD EPYC).", "PBE0 single points without and with spin–orbit coupling, in the DFT code, 2 runs (2 to 16 atoms): 3 to 193 s each on 4 vCPUs (AMD EPYC).", "CCSD(T) in a triple-zeta basis, and MP2 in a quadruple-zeta one, in the DFT code, in which at least one calculation stopped for want of memory (16 atoms): 143 s on 16 vCPUs (AMD EPYC).", "CCSD(T) in a triple-zeta basis, and MP2 in a quadruple-zeta one, in the DFT code (16 atoms): 980 s on 32 vCPUs (AMD EPYC).", "CCSD(T) in a triple-zeta basis, and MP2 in a quadruple-zeta one, in the DFT code (1 atoms): 4 s on 4 vCPUs (AMD EPYC).", "PBE0-D3(BJ) single points of the two unrelaxed fragments, in the DFT code (16 atoms): 20 s on 4 vCPUs (AMD EPYC)."]}